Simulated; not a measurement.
{"material": "amorphous SiO₂/largely crystalline HfO₂ with an oxide layer of 75% Al and 25% Pb", "family": "dipole layers between amorphous silica and largely crystalline hafnia", "design": {"dopant": "Pb", "codopant": "Al", "share": 75}, "added_cations_1e14_per_cm2": {"Al": 5.44, "Pb": 1.81}, "method": "Learned potentials made this structure. NEP89 quenched the two films, and PET-MAD relaxed them, and then, with every mass set to 25 u, melted the middle of the stack at 5000 K, held it at 3200 K for 4.5 ps, cooled it to 1400 K in 9 ps and then to 100 K, and relaxed it. r²SCAN at 500 eV (PAW, Γ point, dipole correction) then relaxed it for up to 12 steps, towards 0.12 eV/Å. Atoms tagged 0 stayed where the potentials put them, and those tagged 2 moved as one body. The undoped stacks' and crystalline oxides' values were calculated beforehand in the DFT code, with the same PAW files. A threshold shift is the vacuum step of a blank, which is the same stack with a layer of HfO₂, less this stack's.", "check_against_measurements": "This method missed its check: for six elements, differences between mean shifts were 0.32 V off, where 0.25 was allowed and predicting no change gives 0.44. That supports a large change's direction, and not its size. The other quantities are unchecked. Measured with Al alone, in other stacks: +40 mV for each 10¹⁴/cm² (Suarez-Segovia et al., IEEE Electron Device Letters), and +0.12 V for 0.56 nm of its oxide (Zheng et al., IEEE Transactions on Electron Devices, 2022). No measured shift was compared for Pb.", "limits": "There is no silicon channel, gate metal or fixed charge, and the layer was put at the interface by hand. The potentials have no explicit long-range electrostatics. PET-MAD's energies favour large dipoles more than r²SCAN's do, so it probably exaggerates differences between layers. The slab's free faces can set its gap. The melt's height is fixed by an assumed volume for each oxide, which the added thickness mostly repeats.", "note": "This is one small glass. Its step scatters from glass to glass by 0.6 to 1.2 V, depending on the layer, so only the mean of many is a prediction. A state's shares are as the DFT code divides it among the atoms, and another division would give other shares.", "zero_of_the_shifts": "The blank only adds HfO₂ to HfO₂, which should shift nothing, yet its vacuum step lies 0.26 ± 0.05 V from that of the stack with no layer, for an unknown cause. So the zero of these shifts is unsure by about that much, and those from the blank were mostly more negative than the measured ones. This layer's mean shift is negative from the blank and positive from the stack with no layer, so the calculation doesn't show which way it moves a threshold.", "threshold_shift_of_all_cells_V": {"mean": -0.208, "standard_error": 0.081, "cells": 128, "mean_from_the_stack_with_no_layer": 0.057}, "r2SCAN": {"vacuum_step_hafnia_less_silica_eV": -0.897, "slab_gap_eV": 4.119, "highest_filled_state_shares": {"O": 0.95, "Si": 0.0, "Hf": 0.05, "Al": 0.0, "Pb": 0.0}, "lowest_empty_state_shares": {"O": 0.4, "Si": 0.02, "Hf": 0.58, "Al": 0.0, "Pb": 0.0}, "threshold_shift_V": 0.163, "largest_force_left_eV_per_angstrom": 0.033, "dopants": {"Al": {"effective_coordination_number": 4.09, "oxygen_bond_angstrom": 1.777, "share_of_its_oxygens_on_Si": 0.4, "share_of_its_oxygens_on_Hf": 0.55}, "Pb": {"effective_coordination_number": 4.35, "oxygen_bond_angstrom": 2.448, "share_of_its_oxygens_on_Si": 0.82, "share_of_its_oxygens_on_Hf": 0.55}}, "Si_O_Si_bridges": 39, "oxygens_on_one_Si": 18, "O_O_bonds": 0}, "structure_from_the_learned_potentials": {"cell_angstrom": [10.5, 10.5, 29.0], "elements": "O O Si O O O O O O O Si O O O Si Si O O Si Si O O Si Si O O Si O Si Si O Si Si Si Si Si O Si Si O Si O Si O O O O O Si O O O O O O Si O O O O O O O Si O O Si O O O O O O Hf Hf Hf O O O Hf O O O O O Hf O O O Hf Hf Hf O O O Hf O O O O O Hf O O O O O O O Hf O O O O Hf O Hf O O Hf Hf O O O Hf O O O O O Hf O Hf Hf Hf Hf O Hf O O O Hf O Hf O Al Al Pb O O O O O Al O Al O Al O O O Pb Al", "tags": "1010001011010010111101101000001110001111111110101111000010000010000101112211222121112211111212222121121221212212111112122111222222211112111222211111111111111111111", "positions_angstrom": [[8.59, 8.801, 10.136], [10.096, 2.97, 6.168], [1.09, 10.026, 11.44], [10.276, 7.886, 8.291], [8.275, 9.634, 7.648], [0.673, 5.413, 7.409], [7.978, 4.547, 10.586], [6.567, 9.819, 5.503], [1.162, 6.288, 9.867], [0.928, 0.911, 12.262], [7.968, 6.648, 6.517], [5.827, 7.132, 13.395], [10.433, 0.871, 7.712], [6.603, 4.826, 8.509], [6.263, 7.717, 11.965], [10.237, 1.318, 6.158], [7.086, 3.802, 15.514], [8.785, 2.033, 10.462], [7.901, 1.628, 11.807], [0.381, 5.706, 11.154], [8.426, 7.992, 5.661], [3.167, 0.394, 17.024], [5.589, 3.584, 14.918], [3.906, 7.888, 8.067], [6.517, 6.746, 10.688], [9.047, 0.356, 5.533], [1.273, 0.52, 8.543], [5.052, 3.951, 6.687], [8.095, 9.594, 6.035], [8.754, 8.41, 8.599], [5.344, 4.463, 10.764], [3.978, 9.368, 10.781], [3.462, 1.79, 9.894], [2.573, 0.771, 6.003], [4.541, 2.48, 7.138], [5.128, 10.182, 6.168], [2.622, 9.423, 11.705], [0.492, 5.634, 20.054], [9.157, 8.216, 11.538], [7.81, 8.237, 12.498], [6.564, 5.194, 10.098], [5.307, 8.993, 11.64], [1.116, 4.65, 13.828], [3.626, 2.49, 11.345], [1.2, 5.653, 12.551], [2.347, 10.496, 7.439], [4.046, 0.285, 10.043], [4.578, 6.407, 7.918], [9.185, 3.553, 10.111], [10.436, 4.164, 10.948], [4.697, 4.898, 15.428], [6.34, 1.688, 11.484], [7.896, 7.128, 8.086], [5.435, 1.147, 6.85], [3.135, 2.264, 6.342], [9.962, 4.317, 7.13], [8.653, 0.443, 12.618], [4.354, 2.448, 8.744], [2.32, 7.533, 7.828], [6.473, 6.124, 6.16], [8.878, 5.3, 6.407], [1.109, 0.936, 5.323], [3.976, 8.273, 9.614], [0.96, 6.769, 8.303], [9.624, 3.639, 8.577], [4.681, 8.892, 7.053], [5.628, 5.337, 7.31], [1.936, 1.796, 9.324], [3.78, 10.468, 5.244], [0.002, 8.953, 12.003], [7.332, 1.309, 17.695], [0.929, 10.037, 9.797], [5.881, 5.651, 21.746], [7.136, 2.149, 23.327], [9.806, 1.634, 13.881], [6.141, 1.647, 19.531], [8.604, 5.653, 21.932], [5.882, 2.15, 21.745], [5.844, 0.4, 23.702], [7.123, 7.984, 14.796], [5.842, 7.406, 23.701], [5.444, 9.485, 18.117], [6.221, 7.218, 16.411], [3.052, 6.359, 16.599], [0.589, 3.902, 23.693], [9.72, 7.401, 22.22], [2.854, 3.46, 16.835], [8.357, 8.792, 18.388], [7.204, 6.912, 19.448], [0.228, 2.276, 19.534], [3.706, 9.525, 18.986], [7.138, 9.148, 23.327], [7.614, 9.643, 15.592], [3.356, 2.152, 21.941], [5.884, 9.146, 21.743], [9.719, 3.901, 22.219], [0.59, 0.401, 23.694], [10.213, 7.097, 20.021], [8.606, 9.15, 21.933], [10.455, 7.163, 17.419], [1.574, 8.546, 15.543], [4.468, 7.404, 22.231], [4.716, 3.965, 20.22], [8.286, 7.399, 23.75], [3.031, 3.901, 23.753], [4.516, 7.96, 19.985], [5.843, 3.904, 23.702], [2.095, 2.47, 19.263], [8.283, 3.901, 23.745], [1.881, 9.15, 23.327], [9.948, 2.746, 17.816], [0.589, 7.401, 23.694], [4.972, 5.33, 18.177], [1.704, 9.229, 18.464], [6.403, 5.109, 19.545], [7.3, 3.306, 19.344], [1.37, 10.228, 16.411], [0.632, 5.645, 21.737], [1.217, 5.556, 15.208], [1.882, 5.649, 23.326], [7.138, 5.651, 23.326], [1.837, 5.377, 19.253], [4.401, 0.46, 20.134], [5.646, 3.683, 13.324], [9.719, 0.402, 22.221], [3.354, 9.154, 21.941], [3.03, 0.402, 23.756], [3.354, 5.653, 21.94], [0.629, 2.149, 21.739], [8.285, 0.4, 23.748], [4.47, 0.402, 22.232], [10.1, 0.379, 20.006], [8.433, 6.949, 17.412], [10.291, 9.095, 19.052], [6.54, 8.842, 19.637], [4.47, 3.904, 22.23], [2.508, 3.829, 14.06], [3.303, 3.977, 18.793], [7.218, 0.144, 20.098], [0.631, 9.146, 21.739], [8.602, 2.15, 21.933], [1.883, 2.151, 23.325], [3.028, 7.401, 23.754], [8.124, 3.099, 17.234], [8.301, 2.777, 12.907], [5.274, 3.062, 11.739], [2.883, 4.732, 15.627], [2.869, 1.44, 13.49], [10.106, 4.223, 20.1], [8.614, 6.908, 15.379], [7.951, 5.09, 17.808], [1.008, 1.008, 14.93], [9.565, 6.645, 11.41], [4.839, 6.205, 16.679], [10.352, 3.676, 13.91], [1.347, 7.006, 16.297], [8.829, 1.628, 15.602], [3.905, 1.954, 16.796], [4.84, 2.226, 15.356], [10.048, 10.265, 17.288], [4.757, 2.414, 18.21], [8.058, 4.837, 13.497], [8.378, 0.24, 16.689]]}, "structure_after_r2SCAN": {"cell_angstrom": [10.5, 10.5, 29.0], "elements": "O O Si O O O O O O O Si O O O Si Si O O Si Si O O Si Si O O Si O Si Si O Si Si Si Si Si O Si Si O Si O Si O O O O O Si O O O O O O Si O O O O O O O Si O O Si O O O O O O Hf Hf Hf O O O Hf O O O O O Hf O O O Hf Hf Hf O O O Hf O O O O O Hf O O O O O O O Hf O O O O Hf O Hf O O Hf Hf O O O Hf O O O O O Hf O Hf Hf Hf Hf O Hf O O O Hf O Hf O Al Al Pb O O O O O Al O Al O Al O O O Pb Al", "tags": "1010001011010010111101101000001110001111111110101111000010000010000101112211222121112211111212222121121221212212111112122111222222211112111222211111111111111111111", "positions_angstrom": [[8.614, 8.757, 10.15], [10.096, 2.97, 6.168], [1.144, 9.958, 11.409], [10.276, 7.886, 8.291], [8.275, 9.634, 7.648], [0.673, 5.413, 7.409], [7.988, 4.47, 10.592], [6.567, 9.819, 5.503], [1.178, 6.263, 9.86], [0.99, 0.84, 12.234], [7.968, 6.648, 6.517], [5.88, 7.064, 13.416], [10.433, 0.871, 7.712], [6.603, 4.826, 8.509], [6.315, 7.658, 11.993], [10.237, 1.318, 6.158], [7.242, 3.59, 15.497], [8.854, 1.97, 10.438], [7.99, 1.526, 11.787], [0.433, 5.648, 11.154], [8.426, 7.992, 5.661], [3.36, 0.183, 16.97], [5.75, 3.397, 14.894], [3.906, 7.888, 8.067], [6.549, 6.686, 10.711], [9.047, 0.356, 5.533], [1.273, 0.52, 8.543], [5.052, 3.951, 6.687], [8.095, 9.594, 6.035], [8.754, 8.41, 8.599], [5.369, 4.391, 10.768], [4.046, 9.334, 10.776], [3.496, 1.752, 9.897], [2.573, 0.771, 6.003], [4.541, 2.48, 7.138], [5.128, 10.182, 6.168], [2.68, 9.377, 11.686], [0.74, 5.429, 20.05], [9.206, 8.159, 11.541], [7.871, 8.156, 12.512], [6.581, 5.143, 10.11], [5.367, 8.941, 11.64], [1.264, 4.485, 13.78], [3.697, 2.415, 11.356], [1.293, 5.53, 12.529], [2.347, 10.496, 7.439], [4.097, 0.248, 10.023], [4.578, 6.407, 7.918], [9.211, 3.502, 10.111], [10.464, 4.114, 10.938], [4.854, 4.696, 15.425], [6.428, 1.614, 11.464], [7.896, 7.128, 8.086], [5.435, 1.147, 6.85], [3.135, 2.264, 6.342], [9.962, 4.317, 7.13], [8.735, 0.312, 12.56], [4.354, 2.448, 8.744], [2.32, 7.533, 7.828], [6.473, 6.124, 6.16], [8.878, 5.3, 6.407], [1.109, 0.936, 5.323], [4.011, 8.242, 9.615], [0.96, 6.769, 8.303], [9.624, 3.639, 8.577], [4.681, 8.892, 7.053], [5.628, 5.337, 7.31], [1.959, 1.768, 9.347], [3.78, 10.468, 5.244], [0.078, 8.87, 11.978], [7.551, 1.097, 17.69], [0.956, 9.999, 9.775], [6.136, 5.436, 21.738], [7.39, 1.934, 23.319], [9.942, 1.466, 13.837], [6.351, 1.421, 19.495], [8.859, 5.438, 21.925], [6.136, 1.935, 21.737], [6.098, 0.185, 23.694], [7.208, 7.828, 14.839], [6.097, 7.191, 23.694], [5.69, 9.372, 18.119], [6.293, 7.086, 16.438], [3.195, 6.124, 16.594], [0.844, 3.687, 23.686], [9.975, 7.187, 22.212], [3.032, 3.233, 16.798], [8.582, 8.584, 18.403], [7.413, 6.7, 19.432], [0.448, 2.075, 19.522], [3.931, 9.339, 18.947], [7.392, 8.933, 23.319], [7.817, 9.463, 15.587], [3.611, 1.937, 21.934], [6.139, 8.932, 21.736], [9.973, 3.686, 22.211], [0.844, 0.186, 23.687], [10.466, 6.891, 20.015], [8.86, 8.936, 21.926], [10.626, 6.89, 17.397], [1.731, 8.31, 15.527], [4.723, 7.189, 22.224], [4.94, 3.731, 20.199], [8.54, 7.185, 23.742], [3.285, 3.687, 23.746], [4.749, 7.786, 19.945], [6.097, 3.689, 23.694], [2.307, 2.251, 19.237], [8.538, 3.687, 23.738], [2.135, 8.935, 23.319], [10.145, 2.565, 17.817], [0.843, 7.186, 23.687], [5.162, 5.114, 18.157], [1.912, 9.016, 18.427], [6.61, 4.896, 19.512], [7.511, 3.088, 19.327], [1.559, 10.002, 16.377], [0.886, 5.431, 21.73], [1.362, 5.345, 15.184], [2.137, 5.434, 23.318], [7.392, 5.437, 23.319], [2.096, 5.172, 19.265], [4.606, 0.255, 20.127], [5.811, 3.576, 13.304], [9.974, 0.187, 22.213], [3.608, 8.939, 21.934], [3.284, 0.187, 23.749], [3.609, 5.438, 21.932], [0.883, 1.934, 21.732], [8.54, 0.185, 23.741], [4.724, 0.187, 22.225], [10.344, 0.177, 20.0], [8.623, 6.74, 17.421], [10.512, 8.907, 19.055], [6.766, 8.649, 19.631], [4.725, 3.689, 22.222], [2.67, 3.673, 13.997], [3.531, 3.752, 18.767], [7.444, -0.05, 20.11], [0.885, 8.932, 21.732], [8.856, 1.936, 21.925], [2.137, 1.936, 23.318], [3.283, 7.187, 23.747], [8.32, 2.894, 17.226], [8.43, 2.642, 12.903], [5.354, 2.978, 11.729], [3.035, 4.518, 15.599], [2.977, 1.282, 13.477], [10.351, 4.024, 20.091], [8.68, 6.705, 15.386], [8.097, 4.883, 17.776], [1.141, 0.764, 14.889], [9.619, 6.584, 11.433], [4.977, 5.996, 16.677], [10.529, 3.476, 13.858], [1.513, 6.777, 16.285], [9.022, 1.454, 15.594], [4.097, 1.743, 16.75], [4.992, 2.026, 15.28], [10.254, 10.061, 17.276], [4.974, 2.206, 18.147], [8.171, 4.707, 13.485], [8.594, 0.055, 16.672]]}, "run_times": ["melt and quench of 2 cells with the learned potential PET-MAD, 64 runs (163 atoms): 2,264 to 5,360 s each on 4 vCPUs (AMD EPYC, Intel Xeon).", "r²SCAN relaxation, 128 runs (163 atoms): 98 to 851 s each on 16 vCPUs (AMD EPYC, Intel Xeon).", "HSE06 single point, 4 runs (163 atoms): 408 to 839 s each on 16 vCPUs (AMD EPYC, Intel Xeon)."]}